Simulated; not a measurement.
{"formula": "ZrRu", "space_group": "Pm-3m", "property": "relaxed structure and ground state", "method": {"name": "optB88-vdW", "program": "VASP 6.6.1", "in_general": "The crystal is relaxed with density functional theory in VASP, a plane-wave PAW code, using optB88-vdW, a nonlocal van der Waals functional, with spin. DFT starts from a learned potential's guess (PET-MAD or PET-OMat) where that lies near the starting structure, and from the starting structure too where the guess goes far. A few collinear magnetic orders are tried wherever a moment survives, and the relaxation keeps the starting symmetry unless such an order lowers it. All this is at 0 K, for perfectly ordered crystals, without zero-point energy, spin–orbit coupling or a Hubbard U. VASP gives the energies, forces and stresses, and our own optimiser moves the atoms and the cell, with the stress corrected for the finite cutoff."}, "values": {"volume_Å3_per_atom": 17.42, "density_g_per_cm3": 9.17, "formation_energy_eV_per_atom": -0.69, "band_gap_eV": 0.0, "magnetic_order": "none"}, "structure": {"cell": {"a": 3.266}, "sites": [["Zr", "1a", 0, 0, 0], ["Ru", "1b", 0.5, 0.5, 0.5]], "relaxed_in": "optB88-vdW", "starting_structure": "a measured one from the Crystallography Open Database", "before_relaxation": {"space_group": "Pm-3m", "cell": {"a": 3.25}, "sites": [["Zr", "1a", 0, 0, 0], ["Ru", "1b", 0.5, 0.5, 0.5]]}}, "measured": ["Measured at an unlisted temperature: a = 3.250 Å (Zeitschrift für Metallkunde 54, 455, 1963; COD 1539013). The relaxed volume is 1.5% larger."], "notes_on_the_results": {"notes": ["Relaxed ZrRu: space group Pm-3m, 2 atoms in the primitive cell, 17.42 Å³ per atom, 9.17 g/cm³", "Neighbours: Zr has 8 Ru at 2.83 Å and 6 Zr at 3.27 Å. Ru has 8 Zr at 2.83 Å and 6 Ru at 3.27 Å.", "Formation energy: −0.690 eV per atom, from hcp Zr (space group P6_3/mmc) and hcp Ru (space group P6_3/mmc).", "Magnetism: no moments. No lower state came from starting with parallel spins.", "Band gap (optB88-vdW): none, so it is a metal. Its electrons could fill whole bands, but these overlap the next by at least 1.52 eV. The density of states at the Fermi level, averaged over about 0.1 eV, is 0.29 per eV per atom."]}, "run_times": {"this_calculation": ["VASP, optB88-vdW single point, 3 runs (2 atoms, light settings): from 12 s (1,024 k-points) to 24 s (128 k-points, spin-polarised) on 16 vCPUs, summing to 56 s.", "The learned potential PET-OMat, finite-difference Hessian to precondition DFT's relaxation, 2 runs (2 atoms): 7 to 8 s each on 4 vCPUs (AMD EPYC).", "VASP, optB88-vdW relaxation, 2 runs (2 atoms, 3 steps): 38 s (1,372 k-points) and 55 s (3,456 k-points) on 16 vCPUs.", "VASP, optB88-vdW single point with band energies (2 atoms, 1,372 k-points, bands at 140 k-points): 26 s on 16 vCPUs (AMD EPYC).", "Together these used 48 vCPU-minutes."]}}